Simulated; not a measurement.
{"formula": "Ba6ZrO8", "space_group": "Fm-3m", "property": "spin–orbit splittings at the band edges", "method": {"name": "r²SCAN with spin–orbit coupling", "program": "dft", "known_error": "In our tests on 11 semiconductors with no atom heavier than tellurium, r²SCAN's split-off energies were typically 5% under the measured ones (in Carrier and Wei, arXiv:cond-mat/0403409), while its gaps are usually too narrow, and its spin splittings have had only one test against measurement (Sakano et al., arXiv:1205.3005)."}, "notes": ["The bands, and so the gap, were made self-consistent with spin–orbit coupling, with no atom moved.", "The crystal has an inversion, which with time reversal keeps every level twofold, so no band's spins are split.", "The remaining notes are on the crystal's structure and ground state.", "The gap in r²SCAN is typically 20 to 30% too narrow, by our tests."], "caution": "Some of these results are doubtful; see the notes after them.", "structure": {"cell": {"a": 10.775}, "sites": [["Ba", "24d", 0, 0.25, 0.25], ["Zr", "4a", 0, 0, 0], ["O", "8c", 0.25, 0.25, 0.25], ["O", "24e", 0.2005, 0, 0]], "relaxed_in": "r²SCAN", "starting_structure": "a calculated one from the Materials Project"}, "values": {"r²SCAN_gap_without_the_coupling_eV": 3.02, "r²SCAN_gap_with_the_coupling_eV": 2.95, "valence_top_at": "Γ", "conduction_bottom_at": "Γ", "valence_spin_splitting_meV": 0, "valence_spin_splitting_coefficient_α_eV_Å": 0, "conduction_spin_splitting_meV": 0, "conduction_spin_splitting_coefficient_α_eV_Å": 0}, "ground_state": {"method": "r²SCAN", "program": "dft", "energy_above_hull_meV_per_atom": 57, "magnetic_order": "none"}, "notes_on_the_results": {"notes": ["Without the coupling, the valence edge at Γ is a threefold level. With it, the second pair of levels there lies 65 meV lower than the first, and the third 65 meV lower. The closest fit to one threefold level has a split-off energy of 65 meV, with the reverse of the coupling's sign in p orbitals. That doesn't count as a value, since without the coupling another level lies only 173 meV beyond it, and may be among those pairs.", "Without the coupling, the conduction edge isn't a threefold level that lies clear of the other bands, so it gets no split-off energy."]}, "run_times": {"this_property": ["r²SCAN+SOC single point with band energies (15 atoms, 3×3×3 k-mesh, with a search for the band edges over many further k-points): 6 s on 16 vCPUs (AMD EPYC)."]}}